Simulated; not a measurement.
{"formula": "Ca3ZnMnO6", "space_group": "R-3c", "property": "infrared spectrum", "method": {"name": "r²SCAN+U (U = 1.7 eV on Mn), from the harmonic vibrations at Γ and the Born charges, with those charges from Berry phases, and with the electronic permittivity in HSE06", "program": "dft", "known_error": "In our tests of r²SCAN on 200 measured infrared and Raman lines of 41 crystals, half of the frequencies were within 1.6% and nine in ten within 7%, soft ones worst, but no intensity was compared with a measurement; none of those tests was on a magnet."}, "notes": ["In our tests HSE06's electronic permittivity was 5% below the measured one in MnO, and 7 to 25% below PBEsol+U's in four oxides.", "By symmetry, the optical modes are 4A1g + 10Eg, seen in Raman spectra alone; 6A2u + 11Eu, seen in infrared spectra alone; and 5A1u + 6A2g, seen in neither.", "The lines are at their harmonic, transverse frequencies. Stability away from Γ wasn't calculated. Intensities are areas, averaged over directions and for a mole of the formula as it's written. A relative one has the largest as 100, and is null where symmetry forbids the line. Brackets give the direction of the field that is absorbed. Only the main shares of the kinetic energy are given. A line with no motion named may still stretch bonds.", "The remaining notes are on the crystal's structure and ground state.", "In our tests on oxides, the gap in r²SCAN with a U missed measured ones by 0.5 eV on average, and was about as often too wide as too narrow.", "r²SCAN+U can choose the wrong magnetic order, or give one to a crystal that really has none."], "caution": "Some of these results are doubtful; see the notes after them.", "structure": {"cell": {"a": 9.116, "c": 10.588}, "sites": [["Ca", "18e", 0.3624, 0, 0.25], ["Zn", "6a", 0, 0, 0.25], ["Mn", "6b", 0, 0, 0], ["O", "36f", 0.0248, 0.1787, 0.3924]], "relaxed_in": "r²SCAN+U (U = 1.7 eV on Mn)", "starting_structure": "a calculated one from the Materials Project"}, "values": {"infrared_active_lines": 17, "strongest_line_cm-1": 290, "its_intensity_km_per_mol": 1601, "total_intensity_km_per_mol": 8566, "highest_polar_longitudinal_frequency_cm-1": 691, "lines": [{"frequency_cm-1": 116, "symmetry": "Eg", "relative_intensity": null, "raman_active": true, "kinetic_energy": "Zn 84%"}, {"frequency_cm-1": 139, "symmetry": "Eu (⊥ c)", "relative_intensity": 3, "raman_active": false, "kinetic_energy": "Zn 74%"}, {"frequency_cm-1": 165, "symmetry": "A2u (∥ c)", "relative_intensity": 0, "raman_active": false, "kinetic_energy": "Ca 64%, Zn 17%"}, {"frequency_cm-1": 173, "symmetry": "Eu (⊥ c)", "relative_intensity": 2, "raman_active": false, "kinetic_energy": "Ca 82%"}, {"frequency_cm-1": 173, "symmetry": "A2g", "relative_intensity": null, "raman_active": false, "kinetic_energy": "Ca 76%, Zn 20%"}, {"frequency_cm-1": 178, "symmetry": "A1g", "relative_intensity": null, "raman_active": true, "kinetic_energy": "Ca 99%"}, {"frequency_cm-1": 193, "symmetry": "Eg", "relative_intensity": null, "raman_active": true, "kinetic_energy": "O 82%, Ca 15%", "motion": "turns MnO₆ groups"}, {"frequency_cm-1": 195, "symmetry": "A2u (∥ c)", "relative_intensity": 0, "raman_active": false, "kinetic_energy": "Ca 63%, Zn 27%"}, {"frequency_cm-1": 196, "symmetry": "Eg", "relative_intensity": null, "raman_active": true, "kinetic_energy": "Ca 94%"}, {"frequency_cm-1": 198, "symmetry": "Eu (⊥ c)", "relative_intensity": 0, "raman_active": false, "kinetic_energy": "Mn 37%, O 37%, Ca 25%", "motion": "shifts MnO₆ groups"}, {"frequency_cm-1": 204, "symmetry": "A2g", "relative_intensity": null, "raman_active": false, "kinetic_energy": "O 95%", "motion": "turns MnO₆ groups"}, {"frequency_cm-1": 220, "symmetry": "A1u", "relative_intensity": null, "raman_active": false, "kinetic_energy": "Ca 63%, Mn 20%, O 17%"}, {"frequency_cm-1": 225, "symmetry": "A2g", "relative_intensity": null, "raman_active": false, "kinetic_energy": "Zn 59%, Ca 39%"}, {"frequency_cm-1": 233, "symmetry": "Eg", "relative_intensity": null, "raman_active": true, "kinetic_energy": "O 55%, Ca 43%"}, {"frequency_cm-1": 233, "symmetry": "A1g", "relative_intensity": null, "raman_active": true, "kinetic_energy": "O 100%", "motion": "turns MnO₆ groups"}, {"frequency_cm-1": 241, "symmetry": "Eu (⊥ c)", "relative_intensity": 96, "raman_active": false, "kinetic_energy": "Ca 60%, O 27%"}, {"frequency_cm-1": 253, "symmetry": "Eg", "relative_intensity": null, "raman_active": true, "kinetic_energy": "O 50%, Ca 45%"}, {"frequency_cm-1": 263, "symmetry": "A2u (∥ c)", "relative_intensity": 4, "raman_active": false, "kinetic_energy": "O 81%, Ca 19%", "motion": "bends MnO₆ groups"}, {"frequency_cm-1": 269, "symmetry": "Eu (⊥ c)", "relative_intensity": 55, "raman_active": false, "kinetic_energy": "Ca 74%, O 26%"}, {"frequency_cm-1": 290, "symmetry": "A2u (∥ c)", "relative_intensity": 100, "raman_active": false, "kinetic_energy": "O 45%, Zn 30%, Ca 16%", "motion": "stretches Zn–O"}, {"frequency_cm-1": 294, "symmetry": "A1u", "relative_intensity": null, "raman_active": false, "kinetic_energy": "Mn 36%, O 34%, Ca 30%", "motion": "shifts MnO₆ groups"}, {"frequency_cm-1": 297, "symmetry": "Eg", "relative_intensity": null, "raman_active": true, "kinetic_energy": "Ca 91%"}, {"frequency_cm-1": 297, "symmetry": "A2g", "relative_intensity": null, "raman_active": false, "kinetic_energy": "Ca 78%, Zn 18%"}, {"frequency_cm-1": 305, "symmetry": "Eu (⊥ c)", "relative_intensity": 6, "raman_active": false, "kinetic_energy": "O 94%", "motion": "bends MnO₆ groups"}, {"frequency_cm-1": 313, "symmetry": "A1u", "relative_intensity": null, "raman_active": false, "kinetic_energy": "O 91%", "motion": "bends MnO₆ groups"}, {"frequency_cm-1": 380, "symmetry": "Eu (⊥ c)", "relative_intensity": 1, "raman_active": false, "kinetic_energy": "O 95%", "motion": "bends MnO₆ groups"}, {"frequency_cm-1": 400, "symmetry": "Eg", "relative_intensity": null, "raman_active": true, "kinetic_energy": "O 100%", "motion": "bends MnO₆ groups"}, {"frequency_cm-1": 418, "symmetry": "Eu (⊥ c)", "relative_intensity": 4, "raman_active": false, "kinetic_energy": "O 70%, Mn 24%", "motion": "bends MnO₆ groups"}, {"frequency_cm-1": 424, "symmetry": "A2g", "relative_intensity": null, "raman_active": false, "kinetic_energy": "O 96%", "motion": "bends MnO₆ groups"}, {"frequency_cm-1": 436, "symmetry": "A2u (∥ c)", "relative_intensity": 36, "raman_active": false, "kinetic_energy": "O 52%, Mn 44%", "motion": "bends MnO₆ groups"}, {"frequency_cm-1": 440, "symmetry": "Eg", "relative_intensity": null, "raman_active": true, "kinetic_energy": "O 99%", "motion": "bends MnO₆ groups"}, {"frequency_cm-1": 446, "symmetry": "Eu (⊥ c)", "relative_intensity": 47, "raman_active": false, "kinetic_energy": "O 64%, Mn 34%", "motion": "bends MnO₆ groups"}, {"frequency_cm-1": 503, "symmetry": "A1g", "relative_intensity": null, "raman_active": true, "kinetic_energy": "O 100%", "motion": "bends MnO₆ groups"}, {"frequency_cm-1": 508, "symmetry": "Eu (⊥ c)", "relative_intensity": 54, "raman_active": false, "kinetic_energy": "O 73%, Mn 27%", "motion": "stretches Mn–O antisymmetrically"}, {"frequency_cm-1": 521, "symmetry": "A2u (∥ c)", "relative_intensity": 65, "raman_active": false, "kinetic_energy": "O 75%, Mn 21%", "motion": "stretches Mn–O antisymmetrically"}, {"frequency_cm-1": 528, "symmetry": "A1u", "relative_intensity": null, "raman_active": false, "kinetic_energy": "O 75%, Mn 23%", "motion": "bends MnO₆ groups"}, {"frequency_cm-1": 537, "symmetry": "Eg", "relative_intensity": null, "raman_active": true, "kinetic_energy": "O 100%", "motion": "stretches Mn–O antisymmetrically"}, {"frequency_cm-1": 573, "symmetry": "Eg", "relative_intensity": null, "raman_active": true, "kinetic_energy": "O 99%", "motion": "stretches Mn–O antisymmetrically"}, {"frequency_cm-1": 574, "symmetry": "A1u", "relative_intensity": null, "raman_active": false, "kinetic_energy": "O 83%, Mn 17%", "motion": "stretches Mn–O antisymmetrically"}, {"frequency_cm-1": 577, "symmetry": "Eu (⊥ c)", "relative_intensity": 62, "raman_active": false, "kinetic_energy": "O 74%, Mn 22%", "motion": "stretches Mn–O antisymmetrically"}, {"frequency_cm-1": 658, "symmetry": "A2g", "relative_intensity": null, "raman_active": false, "kinetic_energy": "O 99%", "motion": "stretches Mn–O symmetrically"}, {"frequency_cm-1": 667, "symmetry": "A1g", "relative_intensity": null, "raman_active": true, "kinetic_energy": "O 100%", "motion": "stretches Mn–O symmetrically"}]}, "ground_state": {"method": "r²SCAN+U", "program": "dft", "energy_above_hull_meV_per_atom": 0, "magnetic_order": "antiferromagnetic"}, "notes_on_the_results": {"notes": ["The second strongest line, at 241 cm⁻¹, is 96% as strong as the strongest, so a small error could make them change places.", "The Born charges, as means over directions and each element's atoms, are 2.56 for Ca, 2.08 for Zn, 3.73 for Mn and −2.25 for O."]}, "run_times": {"this_property": ["r²SCAN+U finite-difference Γ-point phonons with their ground state (22 atoms, 54 k-points, spin-polarised): 10 min on 16 vCPUs (AMD EPYC).", "r²SCAN+U single point with Berry-phase polarisation (22 atoms, 4×4×4 k-mesh, spin-polarised): 77 s on 4 vCPUs (AMD EPYC).", "r²SCAN+U single point with Berry-phase polarisation, 12 runs (22 atoms, 4×4×4 k-mesh, spin-polarised): 69 s to 2.0 min each on 16 vCPUs (AMD EPYC), summing to 16 min.", "HSE06 single point (22 atoms, 3×3×3 k-mesh, spin-polarised): 1.7 min on 16 vCPUs (AMD EPYC).", "HSE06 DFPT permittivity and Born charges with their ground state (22 atoms, 3×3×3 k-mesh, spin-polarised): 9.0 min on 32 vCPUs (AMD EPYC).", "Together these used 12 vCPU-hours."]}}